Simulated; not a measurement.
{"formula": "Nd2CoMnO6", "space_group": "P2_1/c", "property": "magnetic ground state among collinear orders", "method": {"name": "r²SCAN+U (U = 2.3 eV on Co and 1.7 eV on Mn)", "program": "our DFT code", "known_error": "On oxides and halides with a U in our tests, it told rightly whether a magnet has a net moment or is an antiferromagnet in 158 of 184, missed measured ordered moments by 0.3 μB on average, and gave an order to 10 of 11 that really have none. Its competing phases and elements may have used one too. Put on one zero, their energies agreed within 0.13 meV per atom in nine of ten, but about one magnetic run in fifty ended in another state."}, "notes": ["The moments are spins alone, and a site's is that within a sphere whose radius is about 0.4 of its atom's shortest bond.", "Nd is calculated as trivalent, with its 4f electrons held in the core, so their moment and levels are left out. Its PAW file is pslibrary's, regenerated with an added f projector that was set by agreement with VASP.", "In our tests on oxides, the gap in r²SCAN with a U missed measured ones by 0.5 eV on average, and was about as often too wide as too narrow."], "caution": "Some of these results are doubtful; see the notes after them.", "structure": {"cell": {"a": 5.423, "b": 5.555, "c": 9.41, "beta": 125.07}, "sites": [["Nd", "4e", 0.2616, 0.0514, 0.7498], ["Co", "2a", 0, 0, 0], ["Mn", "2d", 0.5, 0, 0.5], ["O", "4e", 0.1773, 0.0195, 0.2594], ["O", "4e", 0.2617, 0.7007, 0.0423], ["O", "4e", 0.3471, 0.2198, 0.0451]], "relaxed_in": "r²SCAN+U (U = 2.3 eV on Co and 1.7 eV on Mn)", "starting_structure": "a calculated one from the Materials Project"}, "values": {"magnetic_order_without_4f_moments": "ferromagnetic", "kind_of_order_is_decided_in_this_method": true, "net_moment_without_4f_moments_μB_per_formula_unit": 6.0, "magnetisation_without_4f_moments_T": 0.6, "site_moments_without_4f_moments_μB": {"Co": 2.53, "Mn": 2.76}, "list_of_orders": [{"order": "parallel spins", "energy_meV_per_magnetic_atom": 0}, {"order": "spins opposed in half of the Co–Mn pairs at 3.85 Å, none at 3.88 Å and none of the Co–Co pairs at 5.42 Å", "energy_meV_per_magnetic_atom": 10.9}, {"order": "spins opposed in all of the Co–Mn pairs at 3.85 Å, none at 3.88 Å and none of the Co–Co pairs at 5.42 Å", "energy_meV_per_magnetic_atom": 24}, {"order": "Co opposed to Mn (spins opposed in all of the Co–Mn pairs at 3.85 Å, all at 3.88 Å and none of the Co–Co pairs at 5.42 Å)", "energy_meV_per_magnetic_atom": 85}]}, "ground_state": {"method": "r²SCAN+U", "program": "our DFT code", "energy_above_hull_meV_per_atom": 0}, "notes_on_the_results": {"notes": ["By their coarse meshes of k-points, the list's energies can be several meV off.", "The pairs that O bridges at over 140° are Co–O–Mn at 3.85 Å (153°) and 3.88 Å (153 to 154°).", "This is the lowest state found from 20 collinear starts. The list's distances and energies, per Co or Mn atom, are from rougher runs with fewer k-points, on the structure relaxed from parallel spins. With the two compared states relaxed and with the full k-points, the best other state of short period lies 22 meV per Co or Mn atom higher. An order that turns over less often, as with two layers up and two down, lies closer to parallel spins, at +9.9 meV per Co or Mn atom with the full k-points, but isn't counted as the best other state. The list leaves out further states, from +26 up.", "The electrons with a U may settle in several states, and this is the lowest that a search found in this cell."]}}